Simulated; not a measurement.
{"formula": "KSeBr3", "space_group": "P2_1/m", "property": "effective masses", "method": {"name": "r²SCAN+rVV10 without spin–orbit coupling or phonons, as the bare bands' conductivity masses, averaged over each edge's carriers at 300 K", "program": "The DFT code and BoltzTraP2 26.3.1"}, "notes": ["A carrier's mass is the harmonic mean over directions.", "The distance to the next band is the least at one k-point, among the states within 0.1 eV of the edge.", "Coordinates of k are in the reciprocal axes of the conventional cell.", "The remaining notes are on the crystal's structure and ground state.", "The gap of a halide in r²SCAN+rVV10 is typically 25 to 35% too narrow, by our tests."], "caution": "Some of these results are doubtful; see the notes after them.", "structure": {"cell": {"a": 5.046, "b": 8.397, "c": 7.52, "beta": 96.14}, "sites": [["K", "2e", 0.2258, 0.25, 0.6572], ["Se", "2a", 0, 0, 0], ["Br", "2e", 0.7363, 0.25, 0.0886], ["Br", "4f", 0.2709, 0.4999, 0.314]], "relaxed_in": "r²SCAN+rVV10", "starting_structure": "a calculated one from the Alexandria database"}, "values": {"electron_mass_mₑ": 4.5, "electron_masses_by_direction_mₑ": {"along b": 3.2, "at 19° from the normal to the bc plane": 4.0, "at 19° from c": 9.1}, "electron_density_of_states_mass_mₑ": 5.4, "effective_density_of_conduction_states_at_300_K_per_cm3": 3.2e+20, "conduction_bottom_at": "zone-boundary point k = (0, 0, 0.5)", "distance_to_the_next_conduction_band_eV": 0.02, "hole_mass_mₑ": 3.4, "hole_masses_by_direction_mₑ": {"at 17° from the normal to the ab plane": 2.1, "along b": 4.1, "at 17° from a": 6.1}, "hole_density_of_states_mass_mₑ": 4.8, "effective_density_of_valence_states_at_300_K_per_cm3": 2.7e+20, "valence_top_at": "zone-boundary point k = (0.5, 0, 0)", "distance_to_the_next_valence_band_eV": 0.0}, "ground_state": {"method": "r²SCAN+rVV10", "program": "dft", "energy_above_hull_meV_per_atom": 70, "magnetic_order": "none"}, "notes_on_the_results": {"notes": ["The remaining notes are on the crystal's structure and ground state.", "Learned potentials relaxed some other structures of this formula and put them higher, and DFT didn't calculate them, so one may still be lower."], "on_the_method": {"known_error": "We have no test on bands as narrow as its electrons' and holes', whose masses depend strongly on the functional, and whose real carriers often hop as small polarons."}}, "run_times": {"this_property": ["r²SCAN+rVV10 single point with band energies, 6 runs (10 atoms, 36 k-points): from 8 s (bands at 289 k-points) to 22 s (bands at 320 k-points) on 16 vCPUs, summing to 77 s.", "BoltzTraP2, band interpolation and Boltzmann transport (10 atoms, 6 bands, 755 irreducible k-points): 29 s on 4 vCPUs (AMD EPYC).", "Together these used 22 vCPU-minutes."]}}